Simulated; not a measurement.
{"formula": "Ba4Zr3O10", "space_group": "I4/mmm", "property": "electronic permittivity and Born charges", "method": {"name": "HSE06 perturbation theory, with the ions held, on the structure from r²SCAN", "program": "dft", "known_error": "In our tests of HSE06 on 19 crystals without moments, the electronic permittivity was typically 2% from the measured one, and at worst 35% too low."}, "notes": ["The indices and the reflectance, at normal incidence, hold well below the gap and above the vibrations, and the polarisability is by Clausius and Mossotti's relation. A single permittivity is a mean over directions, and the single index and the reflectance follow from the mean electronic permittivity. The principal indices are listed lowest first, and the birefringence is their spread.", "Tensors have x along a and y in the plane of a and b, and a Born tensor is that of the atom at its site's listed position, with a row for each direction of the field. An element's sites are numbered in the structure's order.", "The structure's stability wasn't tested in HSE06.", "The remaining notes are on the crystal's structure and ground state.", "The gap in r²SCAN is typically 20 to 30% too narrow, by our tests."], "structure": {"cell": {"a": 4.204, "c": 30.258}, "sites": [["Ba", "4e", 0, 0, 0.2963], ["Ba", "4e", 0, 0, 0.4311], ["Zr", "2a", 0, 0, 0], ["Zr", "4e", 0, 0, 0.1399], ["O", "4c", 0, 0.5, 0], ["O", "4e", 0, 0, 0.0695], ["O", "4e", 0, 0, 0.2089], ["O", "8g", 0, 0.5, 0.139]], "relaxed_in": "r²SCAN", "starting_structure": "a calculated one from the Alexandria database"}, "values": {"electronic_permittivity": 4.09, "refractive_index": 2.02, "principal_refractive_indices": [2.019, 2.019, 2.027], "birefringence": 0.009, "reflectance_below_the_gap": 0.114, "electronic_polarisability_Å3_per_formula_unit": 32.4, "electronic_permittivity_tensor": [[4.07, 0, 0], [0, 4.07, 0], [0, 0, 4.11]], "born_charges_e": [{"site": "Ba1", "mean": 2.69, "tensor": [[2.52, 0, 0], [0, 2.52, 0], [0, 0, 3.03]]}, {"site": "Ba2", "mean": 2.7, "tensor": [[2.73, 0, 0], [0, 2.73, 0], [0, 0, 2.64]]}, {"site": "Zr1", "mean": 5.81, "tensor": [[5.86, 0, 0], [0, 5.86, 0], [0, 0, 5.7]]}, {"site": "Zr2", "mean": 5.68, "tensor": [[5.78, 0, 0], [0, 5.78, 0], [0, 0, 5.49]]}, {"site": "O1", "mean": -2.84, "tensor": [[-2.0, 0, 0], [0, -4.61, 0], [0, 0, -1.91]]}, {"site": "O2", "mean": -2.83, "tensor": [[-2.0, 0, 0], [0, -2.0, 0], [0, 0, -4.48]]}, {"site": "O3", "mean": -2.66, "tensor": [[-2.07, 0, 0], [0, -2.07, 0], [0, 0, -3.85]]}, {"site": "O4", "mean": -2.82, "tensor": [[-2.03, 0, 0], [0, -4.55, 0], [0, 0, -1.88]]}]}, "ground_state": {"method": "r²SCAN", "program": "dft", "energy_above_hull_meV_per_atom": 0, "magnetic_order": "none"}, "run_times": {"this_property": ["HSE06 single point (17 atoms, 25 k-points): 24 s on 16 vCPUs (AMD EPYC).", "HSE06 DFPT permittivity and Born charges with their ground state (17 atoms, 25 k-points): 2.9 min on 16 vCPUs (AMD EPYC).", "Together these used 53 vCPU-minutes."]}}